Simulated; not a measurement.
{"formula": "MgPtSi", "space_group": "Pnma", "property": "electric field gradients and quadrupole couplings", "method": {"name": "r²SCAN", "program": "dft", "known_error": "In our tests on 74 crystals, 83 quadrupole couplings of various elements lay typically 10% from the measured ones, and within 25% four times in five, though small ones can be far off."}, "notes": ["The gradients are for atoms at rest. Vzz is the tensor's principal value of largest size. A coupling is the size of eQVzz/h, for the isotope's tabulated quadrupole moment Q (Stone, IAEA, INDC(NDS)-0833, 2021).", "Spin–orbit coupling is left out, which can move the gradients at and beside Pt. In our tests it moved some heavy elements' by next to nothing, and Bi's in Bi₂Se₃ by over half."], "caution": "Some of these results are doubtful; see the notes after them.", "structure": {"cell": {"a": 6.537, "b": 4.076, "c": 7.207}, "sites": [["Mg", "4c", 0.0066, 0.25, 0.1819], ["Pt", "4c", 0.1755, 0.25, 0.5666], ["Si", "4c", 0.299, 0.25, 0.8815]], "relaxed_in": "r²SCAN", "starting_structure": "a calculated one from the Materials Cloud three-dimensional crystals database, as copied in the data set Massive Atomic Diversity"}, "values": {"sites": {"Mg": {"Vzz_1e21_V_per_m2": -0.63, "asymmetry": 0.17, "Vzz_axis": "at 47° to its shortest bond (to Si)", "isotope": "25Mg", "quadrupole_coupling_size_MHz": 3.01, "highest_NQR_line_MHz": 0.898}, "Pt": {"Vzz_1e21_V_per_m2": null}, "Si": {"Vzz_1e21_V_per_m2": 3.13, "asymmetry": 0.09}}}, "ground_state": {"method": "r²SCAN", "program": "dft", "energy_above_hull_meV_per_atom": 2, "magnetic_order": "none"}, "notes_on_the_results": {"notes": ["In 10²¹ V/m², Vzz comes out as −14.8 (asymmetry 0.79) at Pt. That isn't given as a value, since it's what is left of large parts that cancel, on which our codes have disagreed.", "At Si, a coarser mesh of k-points may change the gradient by up to a quarter, or by 0.04 × 10²¹ V/m² where it is small."]}, "run_times": {"this_property": ["r²SCAN single point with electric field gradients (12 atoms, 924 k-points): 10 s on 16 vCPUs (AMD EPYC).", "r²SCAN single point with electric field gradients (12 atoms, 450 k-points): 13 s on 4 vCPUs (AMD EPYC).", "Together these used 3.5 vCPU-minutes."]}}